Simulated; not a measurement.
{"formula": "Ag2Ti4O9", "space_group": "C2/m", "property": "point defect", "of": {"defect": "Ti on Ag's site", "site": ["Ag", "4i", 0.0187, 0, 0.3801]}, "method": {"name": "HSE06 supercell at one k-point, with the atoms held where r²SCAN left them after a search in PBEsol, and corrected for its size", "program": "VASP 6.6.1, with our DFT code for the band gap and the permittivities, and pydefect 0.10.1 for the correction", "known_error": "This sort of defect wasn't checked systematically, but donors' levels deeper than 0.1 eV were 0.3 eV from measured ones on average, and anion vacancies' 0.5 eV."}, "notes": ["The remaining notes are on the crystal's structure and ground state.", "r²SCAN puts Cu's and Ag's filled d levels too high, so such a compound's gap is typically 0.8 to 1.5 eV too narrow, and can close."], "caution": "Some of these results are doubtful; see the notes after them.", "values": {"stable_charges": null, "transition_levels": null}, "structure": {"cell": {"a": 17.57, "b": 3.721, "c": 12.132, "beta": 110.14}, "sites": [["Ag", "4i", 0.0187, 0, 0.3801], ["Ag", "4i", 0.0597, 0, 0.1585], ["Ti", "4i", 0.2564, 0, 0.8363], ["Ti", "4i", 0.3017, 0, 0.6086], ["Ti", "4i", 0.3454, 0, 0.3821], ["Ti", "4i", 0.3853, 0, 0.1445], ["O", "4i", 0.1439, 0, 0.8436], ["O", "4i", 0.1873, 0, 0.6332], ["O", "4i", 0.229, 0, 0.4209], ["O", "4i", 0.2709, 0, 0.2057], ["O", "4i", 0.3188, 0, 0.9817], ["O", "4i", 0.3437, 0, 0.7665], ["O", "4i", 0.3881, 0, 0.5509], ["O", "4i", 0.4306, 0, 0.3354], ["O", "4i", 0.4813, 0, 0.1366]], "relaxed_in": "r²SCAN", "starting_structure": "a calculated one from the Materials Cloud three-dimensional crystals database, as copied in the data set Massive Atomic Diversity"}, "ground_state": {"method": "r²SCAN", "program": "our DFT code", "energy_above_hull_meV_per_atom": 20, "magnetic_order": "none"}, "notes_on_the_results": {"notes": ["Charges from +3 to −3 were calculated, in a supercell of 90 atoms whose images lie 10.4 Å apart. There, at one mean-value k-point, away from Γ, VASP relaxed 32 defect structures with PBEsol, and then, with r²SCAN, the best at each charge that the defect held. A relaxation stops, often at its first step in the second functional, once it is predicted to gain under 4 meV more in the first or 8 meV in the second, and that gain is counted. One that runs out of steps may have up to 50 meV left. The size correction (after Kumagai and Oba) uses a static permittivity of 14 to 24 by axis. Of two sites it is on the one that is lowest at a charge of +3, by 0.99 eV in PBEsol. Its other charges were started only there, and on another site its levels may differ.", "VASP then ran HSE06 on seven of the defect's structures and on the perfect cell, with the atoms held. Those are the states that were stable in r²SCAN or might become so, and the hybrid hasn't tested any other charge. The valence-band top is the perfect cell's highest level, moved by r²SCAN's step from its k-point to the true top, and the gap of 3.2 eV is HSE06's by our DFT code.", "Its levels in HSE06 aren't settled, since not every run finished soundly.", "Counting from the valence-band top, the study from r²SCAN's energies, in the same gap, has (+3/+2) at 1.67 eV; (+2/0) at 2.69 eV; (0/−2) at 2.70 eV; (−2/−3) at 2.85 eV. Not all of that study's levels are settled.", "These further numbers aren't settled. By HSE06's own states, at +3, +2, +1, 0, −2 and −3, (+3/+2) lies 1.45 eV above the valence-band top, (+2/+1) lies 0.29 eV below the conduction-band bottom and (+1/−3) lies 0.22 eV below the conduction-band bottom.", "Places off the site weren't searched at a charge of +3, and so small an ion may lie lower at one."]}, "run_times": {"this_property": ["Our DFT code, r²SCAN single point (30 atoms, 36 k-points): 19 s on 4 vCPUs (Intel Xeon).", "Our DFT code, HSE06 single point with band energies (30 atoms, 36 k-points, bands at 2 k-points): 6.9 min on 16 vCPUs (Intel Xeon).", "Our DFT code, r²SCAN single point with band energies (30 atoms, 60 k-points, bands at 4 k-points): 11 s on 16 vCPUs (Intel Xeon).", "Our DFT code, r²SCAN DFPT Γ-point phonons, permittivity and Born charges with their ground state (30 atoms, 60 k-points, 80-point k-mesh for the field's response in a reduced basis): 2.3 h on 16 vCPUs (AMD EPYC).", "pydefect, finite-size charge corrections, 39 runs: 2 to 4 s each on 4 vCPUs, summing to 91 s.", "Its runs, timed or not, include those on the perfect crystal, and the semilocal search for the defect's structures."]}}